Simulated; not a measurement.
{"formula": "AgHg2AlS4", "space_group": "I-42m", "property": "lattice thermal conductivity", "of": {"temperature_K": 300}, "method": {"name": "the phonons' Boltzmann equation with three-phonon, four-phonon and isotope scattering, and wave-like tunnelling between branches, on forces from r²SCAN", "program": "The DFT code, phono3py 4.13 and FourPhonon 1.3, with our own scripts for the force constants", "known_error": "In our tests near 300 K, some in PBEsol, crystals that were too anharmonic for this method or had imaginary modes came out at 0.3 to 4 times the measured value."}, "notes": ["The crystal is taken as perfectly ordered, and any mixing of its elements on one kind of site, as in a solid solution, would usually lower the conductivity, and greatly if their masses differ widely.", "Wavevectors q are in the reciprocal axes of the conventional cell.", "The values leave out spin–orbit coupling.", "The remaining notes are on the crystal's structure and ground state.", "r²SCAN puts Cu's and Ag's filled d levels too high, so such a compound's gap is typically 0.6 to 1.1 eV too narrow, and can close."], "caution": "Some of these results are doubtful; see the notes after them.", "structure": {"cell": {"a": 5.837, "c": 11.056}, "sites": [["Ag", "2a", 0, 0, 0], ["Hg", "4d", 0, 0.5, 0.25], ["Al", "2b", 0, 0, 0.5], ["S", "8i", 0.2283, 0.2283, 0.3865]], "relaxed_in": "r²SCAN", "starting_structure": "a calculated one, made by putting other elements into a structure from the Materials Project or the Crystallography Open Database and relaxing it with the learned potential PET-OMat"}, "values": {"conductivity_W_per_m_K": null}, "ground_state": {"method": "r²SCAN", "program": "dft", "energy_above_hull_meV_per_atom": 22, "magnetic_order": "none"}, "notes_on_the_results": {"notes": ["The conductivity isn't settled, since at 300 K the calculated widths of its phonons are on average 8.2% of their frequencies, and we trust this perturbation theory only up to 8%. The fitted force constants give no imaginary phonon.", "The solution itself came to 0.42 W/(m K), as a mean over directions. That and the figures below may be far off, and count as no values. In our tests, crystals that were too anharmonic mostly came out at 0.4 to 0.9 times their measured conductivities, but CuI at 4 times. The force constants were fitted to the forces in 140 randomly displaced supercells, with Born charges found by perturbation theory with r²SCAN.", "By direction, the solution came to 0.46 W/(m K) in the plane of a and b, and 0.35 along c.", "The heat capacity is 1.60 MJ/(m³ K). In displacements as large as classical thermal motion's, the cubic forces are 25% of the harmonic ones. The strongest bonds set that figure, which says little of a loosely held atom. Over all the modes, most of which carry little heat, the phonons' widths are on average 8.2% of their frequencies. Four-phonon collisions make 45% of the scattering of those that carry the heat.", "Half of the heat is carried by phonons below 23 cm⁻¹, and nine tenths below 206, in a spectrum that reaches 445 and whose widest gap runs from 347 to 404. Half is carried by free paths of over 4.2 nm, in modes that hold 0.85% of the heat capacity. Half is carried by phonons that are faster than 1.2 km/s, and half by those that live longer than 3.4 ps. These medians follow whichever modes still carry the heat, so more scattering can raise them.", "By frequency, in steps of 50 cm⁻¹ from zero, the shares of the heat are 69, 14, 2, 5, 4 and 3%, with 4% above 300. By branch, counted from the lowest at each wavevector, the first 6 carry 22, 29, 6, 2, 3 and 8%, and the other 18 together 31%.", "These are the 8 modes with the largest shares of the heat on this mesh of 1,210 wavevectors, each with its number of equivalent wavevectors, its frequency, speed and lifetime, and their joint share: branch 2 at q = (1/11, 0, 0), ×4, 9 cm⁻¹, 1.8 km/s, 45 ps, 6.7%; branch 2 at q = (1/11, 1/11, 1/5), ×8, 13 cm⁻¹, 1.2 km/s, 37 ps, 3.9%; branch 2 at q = (2/11, 1/11, 1/5), ×16, 18 cm⁻¹, 1.6 km/s, 11 ps, 3.7%; branch 1 at q = (1/11, 0, 0), ×4, 8 cm⁻¹, 1.4 km/s, 42 ps, 3.7%; branch 1 at q = (1/11, 0, 1/5), ×8, 10 cm⁻¹, 1.1 km/s, 33 ps, 3.5%; branch 2 at q = (1/11, 0, 1/5), ×8, 17 cm⁻¹, 1.6 km/s, 14 ps, 2.9%; branch 2 at q = (1/11, 1/11, 0), ×4, 17 cm⁻¹, 2.0 km/s, 18 ps, 2.9%; branch 3 at q = (1/11, 0, 0), ×4, 19 cm⁻¹, 3.2 km/s, 4.4 ps, 2.1%. The modes nearest Γ also stand for the longer waves that the mesh misses, so their shares, and those of the lowest frequencies, depend on the mesh. The four-phonon rates are sampled at random, so the lifetime and share of a mode that is scattered mostly that way can be far off.", "It would be 94% higher without four-phonon scattering, the same with one isotope of each element, and 1% lower by relaxation times, which treat every collision as resisting the flow. The rise without four-phonon scattering is more than those collisions' share suggests, partly since it rests on modes with little other scattering, which are sampled coarsely. Tunnelling between modes gives 35% of it, or 0.15 W/(m K), which is left out of the shares of the heat above. Our own correction for the longest sound waves, which phono3py's mesh samples poorly, gives 8% of the conductivity. In grains of 100 nm, whose walls scatter every phonon, it is 0.38 W/(m K), or 90% as much. Of the heat in those grains, tunnelling aside, half is carried below 28 cm⁻¹ and nine tenths below 223, and the lowest three branches carry 51%. With the bulk crystal's tunnelling, the conductivity within such a grain is 0.42 W/(m K) along a, 0.42 along b and 0.32 along c. Tunnelling isn't calculated again for the mean values without four-phonon scattering, with one isotope of each element and in grains, but is held at 0.15 W/(m K).", "By the fitted force constants, the lowest optical mode at Γ is 25 cm⁻¹, moving the atoms mostly perpendicular to c, with 49% of its kinetic energy on Ag, 37% on Hg and 12% on S; and the lowest mode of the waves that double the cell, at the zone-boundary point q = (0, 0, 1), is 17 cm⁻¹, moving the atoms mostly along c, with 94% of its kinetic energy on Hg. Under 40 cm⁻¹ the fit can be off by tens of cm⁻¹, and can hide a weak instability.", "At 300 K its phonons are strongly damped. Heat then also shifts their frequencies, which is left out, and can change the value by a third or more.", "A separate calculation of its harmonic spectrum, by frozen waves, found no imaginary mode at its own wavevectors."]}, "run_times": {"this_property": ["Drawing of randomly displaced supercells: 1 s on 4 vCPUs (AMD EPYC).", "r²SCAN single point, 76 runs: from 8 s (32 atoms, 12 k-points) to 34 s (40 atoms, 9 k-points) on 16 vCPUs, summing to 15 min.", "r²SCAN single point, 68 runs: from 11 s (24 atoms, 12 k-points) to 43 s (40 atoms, 6 k-points) on 4 vCPUs (AMD EPYC), summing to 25 min.", "r²SCAN DFPT permittivity and Born charges with their ground state (8 atoms, 147 k-points, 8×8×8 k-mesh for the density and further k-points of its own for the field's response): 31 s on 16 vCPUs (AMD EPYC).", "phono3py and FourPhonon, phonon Boltzmann transport with three-phonon scattering and randomly sampled four-phonon processes, after a fit of force constants to given forces (8 atoms, 1,210 three-phonon q-points): 2.5 min on 16 vCPUs (Intel Xeon).", "Together these used 6.5 vCPU-hours."]}}